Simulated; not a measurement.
{"formula": "Zr2Cr4Ni3C3", "space_group": "C2/c", "property": "orbital make-up of the electronic states", "method": {"name": "r²SCAN, with Löwdin's projections of the states", "program": "our DFT code", "known_error": "In our tests on 61 crystals, our DFT code and VASP agreed within 0.05 eV on a centre and 1 point on a share nine times in ten, but another choice of orbitals often changes a share by 10 to 60% of itself, and typically moves a centre by 0.1 eV, or by 0.3 for an early metal's d and 0.7 for a metal's p."}, "notes": ["Our DFT code projects the states on free atoms' orbitals, made orthogonal by Löwdin's method, and our own script averages over energy, so counts and shares are approximate.", "A shell's centre is the mean energy of the middle 80% of its filled states, over all its element's atoms, and its marks are the means around their 10% and 90% points. Its count includes its share of the bonds, so a formally empty shell has one too.", "Energies are from the Fermi level, and states are counted down to −12 eV, or −17 for Zr 4d, Cr 3d and C 2p. A shell may have gaps between its marks, so its centre is a mean and needn't be a level. Weight in a distant band can pull a mark far out, and the centre too.", "Densities of states are of both spins, and are converged to about 5%, except beside narrow peaks and in dips. Those at the Fermi level are averaged over about 0.1 eV, so beside a steep edge they take in its tail.", "The rest of the states lies in shells that aren't named, such as most elements' outer s, or in no orbital, as between the atoms. Most metals' empty p shells aren't projected on, so their neighbours' counts and shares take in part of that weight.", "The remaining notes are on the crystal's structure and ground state.", "r²SCAN puts the magnetic metals Cr, Fe and Co too low in energy beside many of their compounds, so one that has been made can seem unstable, most of all where that element is among its competing phases.", "r²SCAN can give a metal moments that are too large, or that the real one lacks, and can choose the wrong order."], "values": {"filled_shells": {"Zr 4d": {"electrons_per_atom": 3.0, "centre_eV": -3.06, "lower_mark_eV": null, "upper_mark_eV": -0.6}, "Cr 3d": {"electrons_per_atom": 5.1, "centre_eV": -2.55, "lower_mark_eV": -6.0, "upper_mark_eV": -0.4}, "Ni 3d": {"electrons_per_atom": 8.8, "centre_eV": -2.1, "lower_mark_eV": -3.3, "upper_mark_eV": -0.8}, "C 2p": {"electrons_per_atom": 3.2, "centre_eV": -4.41, "lower_mark_eV": -6.0, "upper_mark_eV": -2.1}}, "states_at_the_fermi_level_per_eV_per_atom": 0.59, "mean_states_per_eV_per_atom_in_ranges_from_the_fermi_level": {"−1.5 to 0 eV": 0.95, "−0.3 to 0 eV": 0.74, "0 to 0.3 eV": 0.65, "0 to 1.5 eV": 0.68}, "shares_at_the_fermi_level_percent": {"Cr 3d": 47, "Ni 3d": 23, "Zr 4d": 13, "C 2p": 6, "the rest": 11}, "states_at_the_fermi_level_per_eV_per_atom_of_its_element": {"Zr 4d": 0.44, "Cr 3d": 0.83, "Ni 3d": 0.55, "C 2p": 0.14}}, "structure": {"cell": {"a": 8.859, "b": 5.112, "c": 12.75, "beta": 103.75}, "sites": [["Zr", "8f", 0.04, 0.0817, 0.88], ["Cr", "8f", 0.111, 0.4081, 0.0819], ["Cr", "8f", 0.2263, 0.4208, 0.4185], ["Ni", "4e", 0, 0.4222, 0.25], ["Ni", "8f", 0.248, 0.1638, 0.2509], ["C", "4c", 0.25, 0.25, 0], ["C", "8f", 0.0862, 0.2579, 0.4999]], "relaxed_in": "r²SCAN", "starting_structure": "a calculated one from the Open Quantum Materials Database"}, "ground_state": {"method": "r²SCAN", "program": "our DFT code", "energy_above_hull_meV_per_atom": 65, "magnetic_order": "antiferromagnetic"}, "notes_on_the_results": {"notes": ["Part of Zr 4d lies far down, among the s bands, which pull its lower mark down to −7.6 eV, so that isn't given as a value.", "Within 1.5 eV of the Fermi level the density of states, per eV and atom and averaged over about 0.1 eV, is highest (1.35) at the lower end of that range. Within 1.5 eV of the Fermi level it is lowest (0.46) at the upper end of that range."]}, "run_times": {"this_property": ["Our DFT code, r²SCAN single point with density of states (24 atoms, 192 k-points, 1,350-point k-mesh for the density of states, spin-polarised): 14 min on 16 vCPUs (AMD EPYC)."]}}